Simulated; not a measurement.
{"formula": "CsTl(NO3)2", "space_group": "C2/c", "property": "electric field gradients and quadrupole couplings", "method": {"name": "r²SCAN", "program": "dft", "known_error": "In our tests on 74 crystals, 83 quadrupole couplings of various elements lay typically 10% from the measured ones, and within 25% four times in five, though small ones can be far off."}, "notes": ["The gradients are for atoms at rest. Vzz is the tensor's principal value of largest size. A coupling is the size of eQVzz/h, for the isotope's tabulated quadrupole moment Q (Stone, IAEA, INDC(NDS)-0833, 2021). A site's number counts its element's sites in the structure's order.", "Spin–orbit coupling is left out, which can move the gradients at and beside Tl. In our tests it moved some heavy elements' by next to nothing, and Bi's in Bi₂Se₃ by over half.", "We haven't compared a gradient at Tl with measurement, so the known error doesn't cover it.", "The remaining notes are on the crystal's structure and ground state.", "The gap in r²SCAN is typically 20 to 30% too narrow, by our tests."], "caution": "Some of these results are doubtful; see the notes after them.", "structure": {"cell": {"a": 9.852, "b": 11.157, "c": 7.894, "beta": 114.04}, "sites": [["Cs", "4e", 0, 0.1426, 0.25], ["Tl", "4e", 0, 0.622, 0.25], ["N", "8f", 0.2243, 0.3989, 0.2808], ["O", "8f", 0.0985, 0.4054, 0.1477], ["O", "8f", 0.2092, 0.1992, 0.6776], ["O", "8f", 0.2186, 0.0084, 0.6271]], "relaxed_in": "r²SCAN", "starting_structure": "a calculated one from the Alexandria database"}, "values": {"sites": {"Cs": {"Vzz_1e21_V_per_m2": -3.5, "asymmetry": 0.6, "isotope": "133Cs", "quadrupole_coupling_size_MHz": 0.29, "highest_NQR_line_MHz": 0.06}, "Tl": {"Vzz_1e21_V_per_m2": -3.77, "asymmetry": 0.7}, "N": {"Vzz_1e21_V_per_m2": -0.26, "asymmetry": 0.65, "Vzz_axis": "at 89° to its shortest bond (to O)", "isotope": "14N", "quadrupole_coupling_size_MHz": 0.129, "highest_NQR_line_MHz": 0.118}, "O1": {"Vzz_1e21_V_per_m2": 21.5, "asymmetry": 0.8, "isotope": "17O", "quadrupole_coupling_size_MHz": 13.3, "highest_NQR_line_MHz": 3.64}, "O2": {"Vzz_1e21_V_per_m2": 21.4, "asymmetry": 0.91, "isotope": "17O", "quadrupole_coupling_size_MHz": 13.3, "highest_NQR_line_MHz": 3.56}, "O3": {"Vzz_1e21_V_per_m2": 21.6, "asymmetry": 0.82, "isotope": "17O", "quadrupole_coupling_size_MHz": 13.4, "highest_NQR_line_MHz": 3.65}}}, "ground_state": {"method": "r²SCAN", "program": "dft", "energy_above_hull_meV_per_atom": 19, "magnetic_order": "none"}, "notes_on_the_results": {"notes": ["By Löwdin's projections, N's p orbital along the axis of Vzz holds 1.16 electrons, and the two across it 0.99 each on average. These counts move charge from anions to cations, so they compare only between sites with like neighbours, and to about 0.03 electron. In our tests an imbalance of under 0.2 electron followed the gradient poorly.", "Where the asymmetry is near 1, Vzz's sign and axis say little."]}, "run_times": {"this_property": ["r²SCAN single point with electric field gradients (20 atoms, 100 k-points): 10 s on 16 vCPUs (Intel Xeon).", "r²SCAN single point (20 atoms, 100 k-points): 12 s on 16 vCPUs (Intel Xeon).", "Together these used 5.9 vCPU-minutes."]}}